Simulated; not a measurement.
{"formula": "SrPdPtIn5", "space_group": "Imm2", "property": "optical response and colour of a metal", "method": {"name": "r²SCAN", "program": "dft", "known_error": "In our tests on 21 metals, its reflectance near 633 nm missed the measured one by 4 percentage points in the median, but by 19 to 28 in copper, TiN and AuAl₂, and in an earlier test by 38 in VN."}, "notes": ["The spectrum is that of independent particles, without local fields or spin–orbit coupling. The free electrons' damping isn't calculated, but taken as 0.1 eV. The transitions between bands are smeared by 0.1 eV, and their lifetimes, which would smooth peaks and dips, are left out.", "A reflectance is a flat surface's at normal incidence, and the colour is that of its mirror reflection in daylight. They and ε are means over polarisations. The film is free-standing and has that mean ε, and the sunlight is AM1.5G. The sphere is far smaller than the wavelength, and a value for a range is a mean over photon energy.", "The lowest plasmon is taken as the first energy at which ε₁ rises through zero with an ε₂ under 2, or under 5 if that zero is sharp. The strongest peak of energy loss can lie far higher. Over 8 eV ε₁ often grazes zero, so the plasmon can be many eV wide, and another zero could have counted. Its energy hasn't been tested against measurement."], "values": {"unscreened_plasma_energy_of_free_electrons_eV": 4.67, "least_unscreened_plasma_energy_over_polarisations_eV": 4.2, "polarisation_of_plasmon_and_onset": "along a", "lowest_plasmon_eV": 11.75, "interband_onset_eV": null, "reflectance_percent": {"450 nm": 59, "550 nm": 66, "633 nm": 68, "650 nm": 68}, "permittivity_at_633_nm": {"ε1": -12, "ε2": 21}, "interband_ε2": {"0.5 eV": 37, "0.75 eV": 35, "1 eV": 45, "1.25 eV": 47, "1.5 eV": 38, "2 eV": 20, "3 eV": 9.7, "5 eV": 4.6}, "plasmonic_quality_−ε1/ε2_at_633_nm": 0.58, "colour_CIELAB": {"L*": 85, "a*": 0, "b*": 6, "C*": 6}, "sunlight_absorbed_by_an_opaque_piece_percent": 34, "daylight_through_a_10_nm_film_percent": 24, "width_of_hyperbolic_range_eV": 0.0, "absorption_of_a_small_sphere_in_water_um2_per_um3": {"400 to 700 nm": 18, "700 to 1350 nm": 3.5}, "mean_interband_ε2_from_800_to_2500_nm": 41}, "structure": {"cell": {"a": 4.363, "b": 8.051, "c": 10.76}, "sites": [["Sr", "2a", 0, 0, 0], ["Pd", "2b", 0, 0.5, 0.2386], ["Pt", "2b", 0, 0.5, 0.7499], ["In", "2b", 0, 0.5, 0.9955], ["In", "4d", 0, 0.1941, 0.647], ["In", "4d", 0, 0.1955, 0.3413]], "relaxed_in": "r²SCAN", "starting_structure": "a calculated one from the Open Quantum Materials Database"}, "ground_state": {"method": "r²SCAN", "program": "dft", "energy_above_hull_meV_per_atom": 26, "magnetic_order": "none"}, "notes_on_the_results": {"notes": ["The free electrons' plasma energy is 4.67 eV (5.2 along a, 4.2 along b and 4.6 along c). The plasmon is given for light polarised along a, where the crystal conducts best. That polarisation's ε₁ first rises through zero at 0.90 eV, but with an ε₂ of 33 that is too damped to count as a plasmon. The lowest zero that is sharp, or has little loss, is the plasmon at 11.75 eV.", "Up to 8 eV, the mean ε₂ of the transitions between bands has a local peak of 48 at 1.2 eV. For light polarised along a, the ε₂ of the transitions between bands is already over 1 at 0.3 eV, the lowest energy that is looked at, so no onset is given. A clear window, in which it stays under 1 just above the plasmon, is looked for only where the plasmon lies under 5 eV.", "At 633 nm, depending on the polarisation, it reflects 66% along a, 65% along b and 71% along c, a contrast of 6 points.", "The absorption of a small sphere of it in water has no strong, clear peak between 0.5 and 5 eV, but rises to 116 μm² per μm³ by 5 eV. The sphere's plasmon needs ε₁ near −3.5 and a small ε₂.", "From 0.65 eV to 0.89 eV, ε₁ is negative for one polarisation and positive for another, and that is the widest of several such stretches. But to count as hyperbolic it has to be larger in size than ε₂ in both, and no such range is 0.05 eV wide. Within that stretch it comes nearest at 0.80 eV, where ε is −8.8 + 31i along a, 14 + 51i along b and 0.61 + 41i along c."]}, "run_times": {"this_property": ["r²SCAN single point with independent-particle optics (8 atoms, 320 k-points, 80-point k-mesh for the optics, 126 bands, k·p interpolation between the k-points): 2.2 min on 4 vCPUs (AMD EPYC)."]}}